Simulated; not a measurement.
{"formula": "MgMnCr2Se6", "space_group": "R3", "property": "relaxed structure and formation energy", "method": {"name": "r²SCAN", "program": "dft", "known_error": "On magnetic metals in our tests, it missed measured formation enthalpies by 0.08 eV per atom and volumes by 2% on average. Its competing phases and elements may have used any of our builds. Put on one zero, their energies agreed within 0.13 meV per atom in nine of ten, but about one magnetic run in fifty ended in another state."}, "notes": ["A learned potential took the relaxation's first steps, and DFT finished it. No distortion of lower symmetry was looked for, except any that an order of spins or orbitals brings, so the crystal may be unstable against one.", "The hull is built from a list of measured and predicted phases of these elements, in the same method. Most of those were relaxed by a learned potential and then loosely by DFT, which in a few left the potential's cell as it was.", "In our tests the cohesive energies of 22 transition metals missed by 0.4 eV per atom on average, and a compound carries its elements' errors in proportion.", "A label such as Cr1 counts that element's sites, in the structure's order.", "Our list of phases has no other structure of this formula, so none was compared.", "r²SCAN can give a metal moments that are too large, or that the real one lacks, and can choose the wrong order."], "caution": "Some of these results are doubtful; see the notes after them.", "values": {"formation_energy_eV_per_atom": -0.84, "energy_above_hull_meV_per_atom": 88, "cohesive_energy_eV_per_atom": 3.55, "band_gap_eV": 0.0, "states_at_fermi_level_per_eV_per_atom": 0.03, "unenhanced_sommerfeld_coefficient_mJ_per_K2_per_mol_of_atoms": 0.08, "density_g_per_cm3": 5.28, "volume_Å3_per_atom": 20.66, "magnetic_order": "ferromagnetic", "kind_of_order_is_decided_in_this_method": true, "net_moment_μB_per_formula_unit": 9.0, "dimensions_of_bonding": 3, "is_polar": true, "nearest_neighbours_Å": {"Cr–Se": 2.51, "Mn–Se": 2.51, "Mg–Se": 2.6}, "neighbours": {"Mg": "6 Se (3 at 2.60 and 3 at 2.72 Å) [MgSe₆ octahedron, angles 81 to 103°]", "Mn": "6 Se at 2.51 Å [MnSe₆ octahedron, angles 85 to 97°]", "Cr1": "6 Se (3 at 2.54 and 3 at 2.58 Å) [CrSe₆ octahedron, angles 82 to 99°]", "Cr2": "6 Se (3 at 2.51 and 3 at 2.56 Å) [CrSe₆ octahedron, angles 84 to 96°]", "Se1": "1 Mn at 2.51 Å, 2 Cr at 2.54 and 2.56 Å and 1 Mg at 2.72 Å", "Se2": "1 Mn at 2.51 Å, 2 Cr at 2.51 and 2.58 Å and 1 Mg at 2.60 Å"}, "shortest_distances_of_other_pairs_Å": {"Mn–Cr": 3.27, "Mg–Cr": 3.34}, "lowest_mixture_of_other_formulas": [{"formula": "MnCr2Se4", "space_group": "Fd-3m", "share_of_atoms": 0.7, "formation_energy_eV_per_atom": -0.9, "structure_is_by_analogy": true}, {"formula": "MgSe2", "space_group": "Pa-3", "share_of_atoms": 0.3, "formation_energy_eV_per_atom": -0.993, "structure_is_from": "the Materials Project"}], "energy_above_that_mixture_meV_per_atom": 88}, "structure": {"cell": {"a": 6.44, "c": 17.253}, "sites": [["Mg", "3a", 0, 0, 0], ["Mn", "3a", 0, 0, 0.4903], ["Cr", "3a", 0, 0, 0.3007], ["Cr", "3a", 0, 0, 0.8065], ["Se", "9b", 0.0178, 0.6706, 0.5628], ["Se", "9b", 0.0213, 0.3743, 0.0656]], "relaxed_in": "r²SCAN", "before_relaxation": {"source": "a calculated one from the Alexandria database", "space_group": "R3", "cell": {"a": 6.463, "c": 17.222}, "sites": [["Mg", "3a", 0, 0, 0], ["Mn", "3a", 0, 0, 0.49], ["Cr", "3a", 0, 0, 0.3001], ["Cr", "3a", 0, 0, 0.8065], ["Se", "9b", 0.016, 0.6703, 0.5625], ["Se", "9b", 0.0201, 0.3757, 0.0657]]}}, "notes_on_the_results": {"notes": ["The states at the Fermi level are averaged over about 0.1 eV. Its bands overlap so little that this average may be what gives it most of them, so they and the Sommerfeld coefficient are only rough.", "Through its 6 Se, Mg shares a face with 1 Cr, edges with 3 Cr, and corners with 6 Mn and 3 Cr. Through its 6 Se, Mn shares a face with 1 Cr, edges with 3 Cr, and corners with 6 Mg and 3 Cr. Through its 6 Se, Cr1 shares a face with 1 Mn, edges with 3 Mg, and corners with 3 Mn and 6 Cr (Cr–Se–Cr 131 to 138°). Through its 6 Se, Cr2 shares a face with 1 Mg, edges with 3 Mn, and corners with 3 Mg and 6 Cr (Cr–Se–Cr 131 to 138°).", "The formation energy is relative to hcp Mg, antiferromagnetic δ-Mn (lower in r²SCAN than its usual form), antiferromagnetic bcc Cr and trigonal Se.", "It has no gap, as the valence and conduction bands overlap, by at least 0.11 eV.", "Its bands, in r²SCAN, touch or overlap only slightly, and that functional can close a real gap."]}, "run_times": {"relaxation_and_ground_state": ["The learned potential PET-OMat, first guess at the structure, which DFT may not use (10 atoms): 10 s on 4 vCPUs (AMD EPYC).", "r²SCAN single point (10 atoms, 4×4×4 k-mesh, spin-polarised): 18 s on 4 vCPUs (AMD EPYC).", "r²SCAN single point, 21 runs (spin-polarised): from 10 s (10 atoms, 6×6×6 k-mesh, light settings) to 74 s (40 atoms, 80 k-points, light settings) on 16 vCPUs (AMD EPYC), summing to 8.9 min.", "r²SCAN relaxation, 3 runs (spin-polarised): from 21 s (10 atoms, 6×6×6 k-mesh, 6 steps) to 58 s (20 atoms, 60 k-points, 5 steps) on 16 vCPUs (AMD EPYC), summing to 2.3 min.", "r²SCAN single point with band energies, 4 runs (10 atoms, 448 k-points, spin-polarised): from 23 s (bands at 18 k-points) to 37 s (bands at 172 k-points) on 16 vCPUs (AMD EPYC), summing to 1.8 min.", "Together these used 3.5 vCPU-hours."]}}